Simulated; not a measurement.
{"formula": "MnSn2S3", "space_group": "Pnma", "property": "electric field gradients and quadrupole couplings", "method": {"name": "r²SCAN+rVV10", "program": "dft", "known_error": "In our tests on 74 crystals, none a known magnet or with a U, 83 quadrupole couplings lay typically 10% from the measured ones, but small ones can be far off, and in four salts with nearly degenerate d orbitals Fe's Mössbauer splittings were mostly 1.6 to 3 times too large."}, "notes": ["The gradients are for atoms at rest. Vzz is the tensor's principal value of largest size. A coupling is the size of eQVzz/h, for the isotope's tabulated quadrupole moment Q (Stone, IAEA, INDC(NDS)-0833, 2021). A site's number counts its element's sites in the structure's order.", "Spin–orbit coupling is left out, which can move the gradients at and beside Sn. In our tests it moved some heavy elements' by next to nothing, and Bi's in Bi₂Se₃ by over half.", "The gradients are those of the magnetic state, whose order, uneven filling of the orbitals or slight distortion can give a site a gradient or an asymmetry that the structure's symmetry forbids. Where it makes a site's atoms differ, the largest is given. An NQR line leaves out the hyperfine field of that order, which would split it.", "The remaining notes are on the crystal's structure and ground state.", "Without a U, the gap in r²SCAN+rVV10 of a compound with moments on an open d shell can be several times too narrow.", "r²SCAN+rVV10 can choose the wrong magnetic order, or give one to a crystal that really has none."], "caution": "Some of these results are doubtful; see the notes after them.", "values": {"sites": {"Mn": {"Vzz_1e21_V_per_m2": 2.22, "asymmetry": 0.42, "Vzz_axis": "at 72° to its shortest bond (to S)", "isotope": "55Mn", "quadrupole_coupling_size_MHz": 17.7, "highest_NQR_line_MHz": 5.14}, "Sn1": {"Vzz_1e21_V_per_m2": -9.84, "asymmetry": 0.13}, "Sn2": {"Vzz_1e21_V_per_m2": 9.25, "asymmetry": 0.82}, "S1": {"Vzz_1e21_V_per_m2": 4.79, "asymmetry": 0.44, "isotope": "33S", "quadrupole_coupling_size_MHz": 8.04, "highest_NQR_line_MHz": 4.15}, "S2": {"Vzz_1e21_V_per_m2": -3.78, "asymmetry": 0.4, "isotope": "33S", "quadrupole_coupling_size_MHz": 6.34, "highest_NQR_line_MHz": 3.25}, "S3": {"Vzz_1e21_V_per_m2": -1.22, "asymmetry": 0.14, "isotope": "33S", "quadrupole_coupling_size_MHz": 2.04, "highest_NQR_line_MHz": 1.02}}}, "structure": {"cell": {"a": 8.435, "b": 4.016, "c": 17.006}, "sites": [["Mn", "4c", 0.1282, 0.25, 0.1301], ["Sn", "4c", 0.0689, 0.25, 0.7364], ["Sn", "4c", 0.1949, 0.25, 0.456], ["S", "4c", 0.02, 0.25, 0.8903], ["S", "4c", 0.1462, 0.25, 0.2716], ["S", "4c", 0.3704, 0.25, 0.0579]], "relaxed_in": "r²SCAN+rVV10", "starting_structure": "a calculated one from the Alexandria database"}, "ground_state": {"method": "r²SCAN+rVV10", "program": "dft", "energy_above_hull_meV_per_atom": 105, "magnetic_order": "antiferromagnetic"}, "notes_on_the_results": {"notes": ["By Löwdin's projections, Mn's d orbitals hold 5.41 electrons, and dxy + dx²−y² − (dxz + dyz)/2 − dz² is +0.03, with z along the axis of Vzz. These counts move charge from anions to cations, so they compare only between sites with like neighbours, and to about 0.03 electron. A positive imbalance makes Vzz more positive, but uneven p orbitals, which aren't counted, often outweigh it.", "Where the asymmetry is near 1, Vzz's sign and axis say little."]}, "run_times": {"this_property": ["r²SCAN+rVV10 single point with electric field gradients (48 atoms, 48 k-points, spin-polarised): 2.6 min on 16 vCPUs (AMD EPYC).", "r²SCAN+rVV10 single point (48 atoms, 48 k-points, spin-polarised): 3.9 min on 16 vCPUs (AMD EPYC).", "Together these used 1.7 vCPU-hours."]}}